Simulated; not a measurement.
{"material": "CrGe on InAs(001)", "family": "semiconductors under one contact", "design": {"semiconductor": "InAs", "face": "(001)", "contact": "CrGe"}, "method": "Our DFT code. The contact is strained by up to 7% to fit the semiconductor's face, in up to eight orientations. For each, the learned potential PET-MAD searches where the two crystals end and how their outer atoms lie. Cells are ranked by its interface energy plus its energy for straining 1 nm of the contact. The lowest four, of those within 0.4 J/m² of the lowest, are relaxed in r²SCAN with PAW at 480 eV. Each alternates semiconductor and contact, with no vacuum and two interfaces, which are searched separately. Unless the face is polar, its barrier is the mean of the two. The electrostatic potential in the semiconductor's middle places the bulk's HSE06 band edges against r²SCAN's Fermi level, and the result is the mean over the cells. A cell's k-mesh is shifted to leave out the zone's centre and its other high-symmetry points, so that r²SCAN's narrow gap holds the Fermi level back less. VASP supplied the edges' small steps from the k-mesh to the true extrema, and the valence edge's rise by spin–orbit coupling.", "check_against_measurements": {"summary": "The calculated electron barriers were compared with 84 published values, for cleanly laid metals and a few silicides on 16 semiconductors, and their difference between two semiconductors under one contact was 0.42 eV off (root mean square), or 0.38 eV without two partly finished cases. Diamond, SiC, GaN and ZnO were then set aside, as their barriers had been 0.6 to 1.2 eV off in separate checks of changing the contact, and on the other eleven it was 0.30 eV off, against 0.58 eV for predicting none, with barriers that were 0.16 eV too low on average, and nearly 0.4 eV on ZnS, ZnTe and CdTe. The difference between two contacts on one III–V crystal was worse than predicting none, and so was that between two nitrides or other such compounds on Si or Ge. On Ge, counting a later comparison, six of the seven contacts that were calculated under 0.35 eV measure 0.49 to 0.60. The ordered alloys, InAs, GaSb, AlSb, AlP, BP, BAs, BeTe, CdSe, the polar faces of CdS, compound contacts on any of these but Si and Ge, hole barriers, interface energies and the effect of changing the face are unchecked.", "properties": {"electron barrier": {"bar": "missed, with an error in a change of 0.42 eV, against a bar of 0.40 and 1.50 for predicting no change, once two partly finished cases are counted", "least_change_taken_as_resolved": "0.45 eV"}}, "failed": {"a barrier's change between two contacts on one III–V crystal": "an error in a change of 0.22 eV, against a bar of 0.40 and 0.17 for predicting no change", "a barrier's change between two nitrides or other such compounds on Si or Ge": "an error in a change of 0.36 eV, against a bar of 0.40 and 0.26 for predicting no change"}}, "no_result": "2 of its 2 cells gave no result, as their electrons didn't reach self-consistency, their distances or energies were impossible, or their runs were lost.", "run_times": ["structure search with the learned potential PET-MAD, 2 runs (161 to 181 atoms): 1,177 to 1,187 s each on 16 vCPUs (AMD EPYC)."]}